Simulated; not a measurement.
{"formula": "C10H22PPt", "space_group": "P-1", "property": "relaxed structure and formation energy", "method": {"name": "r²SCAN+rVV10", "program": "dft", "known_error": "On molecular and organic crystals with hydrogen in our tests, none with a Hubbard U, it put 14 formation energies 0.1 eV per atom below their measured enthalpies, and made volumes 5% too small, on average. Its competing phases and elements may have used any of our builds. Put on one zero, their energies agreed within 0.13 meV per atom in nine of ten, but about one magnetic run in fifty ended in another state."}, "notes": ["The values with spin–orbit coupling rest on a further run, with no atom moved. All the others leave it out.", "The hull is built from a list of measured and predicted phases of these elements, in the same method. Most of those were relaxed by a learned potential and then loosely by DFT, which in a few left the potential's cell as it was.", "In our tests the cohesive energies of 22 transition metals missed by 0.4 eV per atom on average, and a compound carries its elements' errors in proportion.", "The formation energy leaves out zero-point energy, which matters with so much hydrogen.", "The cohesive energy is relative to free atoms, and not to free molecules.", "An organic compound can lie far above the hull and still keep, since its bonds change only over high barriers.", "The groups are judged by their atoms' distances, and leave out bonds to metals.", "A label such as C1 counts that element's sites, in the structure's order.", "Our list of phases has no other structure of this formula, so none was compared.", "In a crystal of molecules, the gap in r²SCAN+rVV10 was typically 35 to 45% narrower than by G₀W₀ in our tests."], "structure": {"cell": {"a": 7.821, "b": 8.045, "c": 9.78, "alpha": 93.83, "beta": 95.75, "gamma": 109.31}, "sites": [["Pt", "2i", 0.1167, 0.1095, 0.4301], ["C", "2i", -0.0066, 0.3002, 0.8793], ["C", "2i", 0.0479, 0.3262, 0.7344], ["C", "2i", 0.1206, 0.6819, 0.3641], ["C", "2i", 0.243, 0.2282, 0.2641], ["C", "2i", 0.193, 0.5085, 0.733], ["C", "2i", 0.2361, 0.0063, 0.9001], ["C", "2i", 0.3486, 0.3159, 0.3927], ["C", "2i", 0.3116, 0.1105, 0.7812], ["C", "2i", 0.3925, 0.9994, 0.6916], ["C", "2i", 0.4614, 0.2853, 0.839], ["P", "2i", 0.1199, 0.1397, 0.6648], ["H", "2i", -0.0711, 0.3967, 0.9087], ["H", "2i", 0.1046, 0.8321, 0.1175], ["H", "2i", 0.0865, 0.6622, 0.4688], ["H", "2i", 0.1696, 0.5762, 0.3277], ["H", "2i", 0.1111, 0.3202, 0.9568], ["H", "2i", 0.1624, 0.2933, 0.2057], ["H", "2i", 0.1361, 0.8771, 0.861], ["H", "2i", 0.2304, 0.809, 0.368], ["H", "2i", 0.1318, 0.6101, 0.7555], ["H", "2i", 0.239, 0.5244, 0.6315], ["H", "2i", 0.1707, 0.0756, 0.9656], ["H", "2i", 0.2881, 0.875, 0.6465], ["H", "2i", 0.2913, 0.1422, 0.2002], ["H", "2i", 0.3499, 0.4466, 0.429], ["H", "2i", 0.3123, 0.534, 0.8095], ["H", "2i", 0.3484, -0.0146, 0.965], ["H", "2i", 0.4533, 0.0704, 0.6075], ["H", "2i", 0.4222, 0.7438, 0.1095], ["H", "2i", 0.4735, 0.2905, 0.4263], ["H", "2i", 0.4152, 0.3597, 0.916], ["H", "2i", 0.4985, 0.9685, 0.756], ["H", "2i", 0.4901, 0.6304, 0.242]], "relaxed_in": "r²SCAN+rVV10", "before_relaxation": {"source": "a measured one from the Crystallography Open Database", "space_group": "P-1", "cell": {"a": 8.25, "b": 8.406, "c": 9.973, "alpha": 95.4, "beta": 99.22, "gamma": 111.03}, "sites": [["Pt", "2i", 0.1066, 0.1035, 0.4333], ["C", "2i", 0.038, 0.307, 0.8844], ["C", "2i", 0.0791, 0.3272, 0.7454], ["C", "2i", 0.0855, 0.6793, 0.351], ["C", "2i", 0.2184, 0.2064, 0.272], ["C", "2i", 0.225, 0.5024, 0.748], ["C", "2i", 0.28, 0.047, 0.9051], ["C", "2i", 0.3199, 0.3125, 0.3982], ["C", "2i", 0.3245, 0.1185, 0.7776], ["C", "2i", 0.3721, 0.9876, 0.6912], ["C", "2i", 0.4877, 0.288, 0.817], ["P", "2i", 0.1323, 0.1445, 0.6672], ["H", "2i", 0.0046, 0.3993, 0.9175], ["H", "2i", 0.0589, 0.8018, 0.1216], ["H", "2i", 0.0618, 0.6678, 0.4414], ["H", "2i", 0.1182, 0.5865, 0.3179], ["H", "2i", 0.1403, 0.3092, 0.9468], ["H", "2i", 0.1508, 0.2547, 0.2114], ["H", "2i", 0.176, 0.9426, 0.8804], ["H", "2i", 0.1811, 0.7877, 0.3547], ["H", "2i", 0.1872, 0.5928, 0.7777], ["H", "2i", 0.25, 0.5115, 0.658], ["H", "2i", 0.2582, 0.1303, 0.9648], ["H", "2i", 0.2697, 0.8819, 0.6616], ["H", "2i", 0.274, 0.1413, 0.2239], ["H", "2i", 0.3144, 0.4258, 0.4154], ["H", "2i", 0.3309, 0.5129, 0.8117], ["H", "2i", 0.3778, 0.0231, 0.9519], ["H", "2i", 0.4102, 0.0337, 0.612], ["H", "2i", 0.4126, 0.7339, 0.1373], ["H", "2i", 0.4377, 0.3123, 0.428], ["H", "2i", 0.4641, 0.3688, 0.8776], ["H", "2i", 0.4661, 0.9651, 0.7456], ["H", "2i", 0.486, 0.6651, 0.2646]]}}, "values": {"formation_energy_eV_per_atom": -0.149, "energy_above_hull_meV_per_atom": 97, "cohesive_energy_eV_per_atom": 4.21, "band_gap_eV": 3.37, "gap_is_direct": false, "least_direct_gap_eV": 3.39, "density_g_per_cm3": 2.13, "volume_Å3_per_atom": 8.45, "magnetic_order": "none", "formation_energy_with_spin_orbit_eV_per_atom": -0.147, "band_gap_with_spin_orbit_eV": 3.33, "least_direct_gap_with_spin_orbit_eV": 3.36, "covalent_groups_of_non_metals_per_formula_unit": {"C8H18P": 1, "C2H4": 1}, "dimensions_of_bonding": 0, "is_polar": false, "nearest_neighbours_Å": {"C–H": 1.08, "C–C": 1.43, "C–P": 1.88, "Pt–C": 2.1}, "neighbours": {"Pt": "2 C at 2.10 Å, 2 P at 2.29 Å and 1 Pt at 2.65 Å [PtC₂P₂, flat, with angles of 40 to 146°]", "C1, C3, C5, C6, C9 and C10": "3 H at 1.09 to 1.10 Å and 1 C at 1.53 Å", "C2 and C8": "3 C at 1.53 Å and 1 P at 1.88 Å", "C4 and C7": "2 H at 1.08 to 1.09 Å (114° apart), 1 C at 1.43 Å and 1 Pt at 2.10 Å (C–C–Pt 70°)", "P": "2 C at 1.88 Å (113° apart) and 2 Pt at 2.29 Å", "H1, H2, H3, H4, H5, H6, H7, H8, H9, H10, H11, H12, H13, H14, H15, H16, H17, H18, H19, H20, H21 and H22": "1 C at 1.08 to 1.10 Å"}, "lowest_mixture_of_other_formulas": [{"formula": "CH4", "space_group": "I-43m", "share_of_atoms": 0.809, "formation_energy_eV_per_atom": -0.258, "structure_is_from": "the Materials Project"}, {"formula": "C", "share_of_atoms": 0.132}, {"formula": "PtP2", "space_group": "Pa-3", "share_of_atoms": 0.033, "formation_energy_eV_per_atom": -0.797, "structure_is_from": "the Materials Project"}, {"formula": "Pt5P2", "space_group": "C2/c", "share_of_atoms": 0.026, "formation_energy_eV_per_atom": -0.434, "structure_is_from": "the Materials Project"}], "energy_above_that_mixture_meV_per_atom": 97}, "measured": ["Measured at an unlisted temperature: a = 8.250 Å, b = 8.406 Å, c = 9.973 Å, α = 95.40°, β = 99.22° and γ = 111.03° (Leoni et al., Chemical Communications, 2004; COD 7111389). The relaxed volume is 8.6% smaller. In the measured cell, the relaxed fractional coordinates put the farthest atom 0.70 Å from its measured place."], "notes_on_the_results": {"notes": ["DFT reaches this structure both by itself and after a learned potential has taken the relaxation's first steps. No distortion of lower symmetry was looked for, except any that an order of spins or orbitals brings, so the crystal may be unstable against one.", "Its volume ends 9% smaller than in the measured structure from which it began. The calculation leaves out thermal and zero-point expansion.", "The strongest bonds, judged by their lengths, form separate Pt₂C₂₀P₂H₄₄ groups, and the shortest contact between those is H–H at 2.13 Å. Between atoms other than H it is C–C at 3.51 Å.", "The formation energy is relative to fcc Pt, graphite, black P (measured enthalpies usually start from red P or else from white P, which lies higher) and H₂ molecules.", "No moments survive from a start with parallel spins.", "The band gap is indirect, from a point near k = (−0.32, 0.43, 0.03) to the zone-boundary point k = (0.5, 0, −0.5). The least direct gap lies at a point near k = (0.43, 0.05, −0.29). Here k is in the reciprocal axes of the conventional cell."]}, "run_times": {"relaxation_and_ground_state": ["The learned potential PET-MAD, first guess at the structure, which DFT may not use (68 atoms): 46 s on 4 vCPUs (AMD EPYC).", "r²SCAN+rVV10 single point, 3 runs (68 atoms): from 5 s (12 k-points) to 18 s (18 k-points, spin-polarised) on 16 vCPUs, summing to 37 s.", "r²SCAN+rVV10 relaxation, 5 runs (68 atoms): from 7 s (12 k-points, 2 steps) to 33 s (18 k-points, 12 steps) on 16 vCPUs (AMD EPYC), summing to 93 s.", "r²SCAN+rVV10 single point with band energies, 3 runs (68 atoms, 18 k-points): from 10 s (bands at 15 k-points) to 30 s (bands at 108 k-points) on 16 vCPUs (AMD EPYC), summing to 55 s.", "r²SCAN+rVV10+SOC single point with band energies (68 atoms, 12 k-points, bands at 15 k-points): 23 s on 16 vCPUs (AMD EPYC).", "Together these used 59 vCPU-minutes."]}}